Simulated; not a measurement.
{"formula": "HfRhAl", "space_group": "Pnma", "property": "plasma frequency and Fermi velocity", "method": {"name": "r²SCAN", "program": "The DFT code and BoltzTraP2 26.3.1", "known_error": "In our tests on 28 metals, its plasma frequencies missed the measured ones by 13% in the median and were mostly too high, most of all in the magnets Fe and FeSn, at 1.7 and 2.6 times the measured."}, "notes": ["BoltzTraP2 interpolated the bands from 189 irreducible k-points. The sums over the Fermi surface are at 300 K, without spin–orbit coupling. The plasma frequency is Drude's, unscreened. All electrons are taken to have one mean free path λ, which isn't calculated. Correlations that make electrons heavier are left out."], "values": {"plasma_frequency_eV": 2.68, "rms_fermi_velocity_1e5_m_per_s": 3.55, "resistivity_times_mean_free_path_1e-16_ohm_m2": 25.9, "lowest_plasma_frequency_eV": 2.44, "highest_plasma_frequency_eV": 2.96, "resistivity_times_mean_free_path_along_best_axis_1e-16_ohm_m2": 23.0, "resistivity_times_mean_free_path_along_worst_axis_1e-16_ohm_m2": 29.9}, "structure": {"cell": {"a": 6.604, "b": 4.27, "c": 7.156}, "sites": [["Hf", "4c", 0.0124, 0.25, 0.194], ["Rh", "4c", 0.3386, 0.25, 0.943], ["Al", "4c", 0.2092, 0.25, 0.6134]], "relaxed_in": "r²SCAN", "starting_structure": "a calculated one from the Open Quantum Materials Database"}, "ground_state": {"method": "r²SCAN", "program": "dft", "energy_above_hull_meV_per_atom": 50, "magnetic_order": "none"}, "notes_on_the_results": {"notes": ["The plasma frequency is 2.96 eV along c, 2.60 along b and 2.44 along a, with a root mean square of 2.68. On their own k-mesh, these sums have 0.37 states per eV and atom at the Fermi level.", "The resistivity times λ is 23.0 × 10⁻¹⁶ Ω m² along c, 25.8 along b and 29.9 along a, with a harmonic mean of 25.9.", "The remaining notes are on the crystal's structure and ground state.", "The crystal lies 50 meV per atom above another structure of this formula, one from our own calculations in space group Pnma too but with its atoms arranged differently."]}, "run_times": {"this_property": ["r²SCAN single point with band energies, 3 runs (12 atoms, 224 k-points): from 13 s (bands at 189 k-points) to 39 s (bands at 320 k-points) on 16 vCPUs (Intel Xeon), summing to 68 s.", "BoltzTraP2, band interpolation and Boltzmann transport, 2 runs (12 atoms): 3 s (7 bands, 81 irreducible k-points) and 3 s (8 bands, 189 irreducible k-points) on 4 vCPUs (AMD EPYC).", "Together these used 19 vCPU-minutes."]}}